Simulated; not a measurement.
{"formula": "Pd12Sn3As", "space_group": "P4/mmm", "property": "relaxed structure and formation energy", "method": {"name": "r²SCAN", "program": "dft", "known_error": "On alloys and other crystals with few anions or none in our tests, it missed measured formation enthalpies by 0.05 eV per atom and volumes by 1.5% on average. Its competing phases and elements may have used any of our builds. Put on one zero, their energies agreed within 0.13 meV per atom in nine of ten, but about one magnetic run in fifty ended in another state."}, "notes": ["A learned potential took the relaxation's first steps, and DFT finished it. No distortion of lower symmetry was looked for, except any that an order of spins or orbitals brings, so the crystal may be unstable against one.", "The values with spin–orbit coupling rest on a further run, with no atom moved. All the others leave it out.", "The hull is built from a list of measured and predicted phases of these elements, in the same method. Most of those were relaxed by a learned potential and then loosely by DFT, which in a few left the potential's cell as it was.", "In our tests the cohesive energies of 22 transition metals missed by 0.4 eV per atom on average, and a compound carries its elements' errors in proportion.", "The states at the Fermi level are averaged over about 0.1 eV.", "A label such as Pd1 counts that element's sites, in the structure's order.", "Our list of phases has no other structure of this formula, so none was compared.", "r²SCAN puts grey tin, the reference for Sn, about 0.1 eV per atom too far below white tin, the metal (against the real difference in Mehl et al., arXiv:2010.07168). So a metal's formation energy can be about 0.1 eV too high for each Sn atom, as our fit to measured intermetallics also finds, with a wide scatter. That changes its energy above the hull only where elemental Sn is a competing phase."], "values": {"formation_energy_eV_per_atom": -0.419, "energy_above_hull_meV_per_atom": 48, "cohesive_energy_eV_per_atom": 4.29, "band_gap_eV": 0.0, "states_at_fermi_level_per_eV_per_atom": 0.22, "unenhanced_sommerfeld_coefficient_mJ_per_K2_per_mol_of_atoms": 0.52, "density_g_per_cm3": 11.22, "volume_Å3_per_atom": 15.79, "magnetic_order": "none", "formation_energy_with_spin_orbit_eV_per_atom": -0.415, "band_gap_with_spin_orbit_eV": 0.0, "states_at_fermi_level_with_spin_orbit_per_eV_per_atom": 0.22, "dimensions_of_bonding": 3, "is_polar": false, "nearest_neighbours_Å": {"Pd–As": 2.77, "Pd–Pd": 2.77, "Pd–Sn": 2.81}, "neighbours": {"Pd1, Pd3 and Pd4": "4 Sn at 2.81 to 2.83 Å and 8 Pd at 2.82 to 2.84 Å [cuboctahedron]", "Pd2": "8 Pd at 2.77 Å and 4 As at 2.82 Å", "Pd5": "8 Pd (2 at 2.77 and 6 at 2.82 Å), 2 As at 2.77 Å and 2 Sn at 2.85 Å", "Sn1 and Sn2": "12 Pd at 2.81 to 2.85 Å [cuboctahedron]", "As": "12 Pd (8 at 2.77 and 4 at 2.82 Å) [AsPd₁₂ cuboctahedron]"}, "shortest_distances_of_other_pairs_Å": {"Sn–Sn": 3.99}, "lowest_mixture_of_other_formulas": [{"formula": "Pd3Sn", "space_group": "Pm-3m", "share_of_atoms": 0.75, "formation_energy_eV_per_atom": -0.5, "structure_is_from": "the Materials Project"}, {"formula": "Pd3As", "space_group": "I-4", "share_of_atoms": 0.25, "formation_energy_eV_per_atom": -0.368, "structure_is_from": "the Materials Project"}], "energy_above_that_mixture_meV_per_atom": 48}, "structure": {"cell": {"a": 3.988, "c": 15.89}, "sites": [["Pd", "1a", 0, 0, 0], ["Pd", "1b", 0, 0, 0.5], ["Pd", "2g", 0, 0, 0.2538], ["Pd", "4i", 0, 0.5, 0.1266], ["Pd", "4i", 0, 0.5, 0.3794], ["Sn", "1c", 0.5, 0.5, 0], ["Sn", "2h", 0.5, 0.5, 0.2515], ["As", "1d", 0.5, 0.5, 0.5]], "relaxed_in": "r²SCAN", "before_relaxation": {"source": "a calculated one from the Alexandria database", "space_group": "P4/mmm", "cell": {"a": 4.025, "c": 16.045}, "sites": [["Pd", "1a", 0, 0, 0], ["Pd", "1b", 0, 0, 0.5], ["Pd", "2g", 0, 0, 0.2537], ["Pd", "4i", 0, 0.5, 0.1266], ["Pd", "4i", 0, 0.5, 0.3795], ["Sn", "1c", 0.5, 0.5, 0], ["Sn", "2h", 0.5, 0.5, 0.2517], ["As", "1d", 0.5, 0.5, 0.5]]}}, "notes_on_the_results": {"notes": ["Through its 4 As, Pd2 shares edges with 12 Pd, and corners with 20 Pd (Pd–As–Pd 121 to 180°). Through its 2 As, Pd5 shares edges with 3 Pd, and corners with 16 Pd (Pd–As–Pd 61 to 180°). That count leaves out Sn.", "The formation energy is relative to fcc Pd (ferromagnetic in r²SCAN, unlike the real metal; the moments lower that metal by about 10 meV per Pd atom), grey Sn and black As (not its usual form).", "No lower state came from starting with parallel spins."]}, "run_times": {"relaxation_and_ground_state": ["The learned potential PET-MAD, first guess at the structure, which DFT may not use (16 atoms): 9 s on 4 vCPUs (AMD EPYC).", "r²SCAN single point, 2 runs (16 atoms): 20 s (32 k-points, spin-polarised) and 22 s (243 k-points, light settings) on 4 vCPUs (Intel Xeon).", "r²SCAN single point, 3 runs (16 atoms): from 8 s (243 k-points, spin-polarised, light settings) to 21 s (864 k-points) on 16 vCPUs, summing to 40 s.", "r²SCAN relaxation (16 atoms, 196 k-points, 4 steps): 12 s on 16 vCPUs (Intel Xeon).", "r²SCAN single point with band energies (16 atoms, 196 k-points, bands at 111 k-points): 11 s on 16 vCPUs (AMD EPYC).", "r²SCAN single point with density of states (16 atoms, 98 k-points, 784-point k-mesh for the density of states): 15 s on 16 vCPUs (Intel Xeon).", "r²SCAN+SOC single point with density of states (16 atoms, 98 k-points, 784-point k-mesh for the density of states): 54 s on 16 vCPUs (Intel Xeon).", "Together these used 39 vCPU-minutes."]}}